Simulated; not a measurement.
{"formula": "C10H16O4", "space_group": "P-1", "property": "refractive index and optical absorption", "method": {"name": "r²SCAN+rVV10 by independent particles, moved to HSE06's gap, without excitons, local fields, phonons or spin–orbit coupling", "program": "dft", "known_error": "In our tests on three crystals of molecules or rare-gas atoms the refractive index was 6 to 9% too high, partly because their relaxed cells are denser than the measured ones."}, "notes": ["The onsets rest on HSE06's gap, which is too narrow in such crystals, and leave out excitons, which lower a real edge and so take back much of that error, or reverse it. In our two tests, that gap lay 0.3 and 0.4 eV above the measured edge of absorption.", "Coordinates of k are in the reciprocal axes of the conventional cell.", "The remaining notes are on the crystal's structure and ground state.", "In a crystal of molecules, the gap in r²SCAN+rVV10 was typically 35 to 45% narrower than by G₀W₀ in our tests."], "structure": {"cell": {"a": 6.152, "b": 6.826, "c": 11.084, "alpha": 96.22, "beta": 102.55, "gamma": 99.95}, "sites": [["C", "2i", 0.0257, 0.4574, 0.3326], ["C", "2i", 0.1286, 0.2813, 0.2899], ["C", "2i", 0.1687, 0.7469, 0.1563], ["C", "2i", 0.2066, 0.6492, 0.3762], ["C", "2i", 0.2582, 0.3275, 0.1898], ["C", "2i", 0.2993, 0.7634, 0.0528], ["C", "2i", 0.3268, 0.6998, 0.2726], ["C", "2i", 0.4332, 0.5213, 0.2372], ["C", "2i", 0.4548, 0.2394, 0.8883], ["C", "2i", 0.477, 0.1172, 0.6831], ["H", "2i", -0.0061, 0.1474, 0.2565], ["H", "2i", 0.047, 0.2057, 0.605], ["H", "2i", 0.0521, 0.579, 0.5908], ["H", "2i", 0.0137, 0.6314, 0.1256], ["H", "2i", 0.1092, 0.5184, 0.7432], ["H", "2i", 0.1158, 0.8872, 0.182], ["H", "2i", 0.1419, 0.3411, 0.1024], ["H", "2i", 0.2456, 0.2483, 0.3712], ["H", "2i", 0.2485, 0.022, 0.5243], ["H", "2i", 0.2372, 0.6374, 0.9764], ["H", "2i", 0.3364, 0.6256, 0.4555], ["H", "2i", 0.3464, 0.2064, 0.1688], ["H", "2i", 0.29, 0.9014, 0.0121], ["H", "2i", 0.343, 0.2134, 0.9513], ["H", "2i", 0.4467, 0.501, 0.6788], ["H", "2i", 0.4613, 1.019, 0.3426], ["O", "2i", 0.1189, 0.8166, 0.4202], ["O", "2i", 0.3171, 0.1508, 0.5805], ["O", "2i", 0.3701, 0.0828, 0.7839], ["O", "2i", 0.4347, 0.4284, 0.8519]], "relaxed_in": "r²SCAN+rVV10", "starting_structure": "a measured one from the Crystallography Open Database"}, "values": {"refractive_index_at_long_wavelengths": 1.62, "electronic_permittivity": 2.61, "refractive_index_at_589_nm": 1.63, "refractive_index_at_589_nm_by_polarisation": {"at 32° from a": 1.62, "at 21° from b": 1.63, "at 22° from c": 1.64}, "birefringence_at_long_wavelengths": 0.021, "birefringence_at_589_nm": 0.022, "abbe_number": 77, "onset_of_direct_absorption_at_1_per_μm_eV": 7.47, "onset_above_band_gap_eV": 0.38, "onset_of_direct_absorption_at_10_per_μm_eV": 8.18, "direct_absorption_at_589_nm_per_μm": 0, "efficiency_of_an_ideal_solar_cell_0.5_μm_thick_by_direct_absorption_percent": 0.0}, "ground_state": {"method": "r²SCAN+rVV10", "program": "dft", "energy_above_hull_meV_per_atom": 154, "magnetic_order": "none"}, "notes_on_the_results": {"notes": ["Every transition is moved up by 1.24 eV, which makes the least direct gap 7.27 eV, as in HSE06. The band gap in HSE06 is 7.09 eV, and without phonons nothing is absorbed between the two.", "The transition across r²SCAN+rVV10's least direct gap, at a point near k = (0.06, 0.26, 0.28), is weak: its Kane energy 2|p|²/m is 0.02 eV, as a mean over polarisations. The first transition at that point whose mean Kane energy is 1 eV or more lies 2.65 eV higher.", "Some polarisation reaches 1 per μm at 7.31 eV, and at 7.54 eV all of them do, a spread of 0.23 eV. The first polarisation lies at 44° from b and the last at 36° from a, 75° apart. In between, the strongest absorption falls back to 0.88 per μm, at 7.42 eV.", "The remaining notes are on the crystal's structure and ground state.", "Its volume ends 7% smaller than in the measured structure from which it began. The calculation leaves out thermal and zero-point expansion."]}, "run_times": {"this_property": ["HSE06 single point with band energies (60 atoms, 18 k-points, bands at 8 k-points): 30 s on 16 vCPUs (AMD EPYC).", "r²SCAN+rVV10 single point with independent-particle optics (60 atoms, 40 k-points, 20-point k-mesh for the optics, 210 bands, k·p interpolation between the k-points): 26 s on 16 vCPUs (AMD EPYC).", "r²SCAN+rVV10 single point with independent-particle optics (60 atoms, 40 k-points, 1 k-point for the optics, 94 empty bands): 27 s on 16 vCPUs (AMD EPYC).", "Together these used 22 vCPU-minutes."]}}